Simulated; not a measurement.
{"formula": "Sr2YbReO6", "space_group": "Fm-3m", "property": "optical response and colour of a metal", "method": {"name": "r²SCAN", "program": "dft", "known_error": "In our tests on 21 metals, its reflectance near 633 nm missed the measured one by 4 percentage points in the median, but by 19 to 28 in copper, TiN and AuAl₂, and in an earlier test by 38 in VN."}, "notes": ["The spectrum is that of independent particles, without local fields or spin–orbit coupling. The free electrons' damping isn't calculated, but taken as 0.1 eV. The transitions between bands are smeared by 0.1 eV, and their lifetimes, which would smooth peaks and dips, are left out.", "A reflectance is a flat surface's at normal incidence, and the colour is that of its mirror reflection in daylight. They and ε are means over polarisations. The film is free-standing and has that mean ε, and the sunlight is AM1.5G. The sphere is far smaller than the wavelength, and a value for a range is a mean over photon energy.", "The lowest plasmon is taken as the first energy at which ε₁ rises through zero with an ε₂ under 2, or under 5 if that zero is sharp. The strongest peak of energy loss can lie far higher.", "The remaining notes are on the crystal's structure and ground state.", "A real form can lie above another if it is made at high pressure or temperature. DFT can also misrank two forms, as r²SCAN puts rutile above anatase, and hcp Co above bcc.", "r²SCAN binds trivalent Yb too weakly, by about 0.6 eV for each Yb atom beyond its usual error, and divalent YbCl₂ by 0.4, in our tests against measurement. It also puts Yb's filled 4f levels too high, which narrows the gap of a compound of divalent Yb or closes it.", "r²SCAN can give a metal moments that are too large, or that the real one lacks, and can choose the wrong order."], "caution": "Some of these results are doubtful; see the notes after them.", "values": {"unscreened_plasma_energy_of_free_electrons_eV": 1.6, "polarisation_of_plasmon_and_onset": "in the direction in which the crystal conducts best", "lowest_plasmon_eV": 1.34, "interband_onset_eV": null, "width_of_clear_window_above_plasmon_eV": 0.0, "reflectance_percent": {"450 nm": 11, "550 nm": 10, "633 nm": 8, "650 nm": 9}, "permittivity_at_633_nm": {"ε1": 2.8, "ε2": 1.2}, "interband_ε2": {"0.5 eV": 13, "0.75 eV": 8.1, "1 eV": 3.5, "1.25 eV": 0.54, "1.5 eV": 0.71, "2 eV": 1.0, "3 eV": 0.56, "5 eV": 4.2}, "colour_CIELAB": {"L*": 37, "a*": -1, "b*": -5, "C*": 5}, "sunlight_absorbed_by_an_opaque_piece_percent": 78, "daylight_through_a_10_nm_film_percent": 89, "width_of_hyperbolic_range_eV": null, "absorption_of_a_small_sphere_in_water_um2_per_um3": {"400 to 700 nm": 4.2, "700 to 1350 nm": 13}, "mean_interband_ε2_from_800_to_2500_nm": 4.3}, "structure": {"cell": {"a": 8.214}, "sites": [["Sr", "8c", 0.25, 0.25, 0.25], ["Yb", "4a", 0, 0, 0], ["Re", "4b", 0.5, 0.5, 0.5], ["O", "24e", 0.2645, 0, 0]], "relaxed_in": "r²SCAN", "starting_structure": "a calculated one from the Materials Project"}, "ground_state": {"method": "r²SCAN", "program": "dft", "energy_above_hull_meV_per_atom": 42, "magnetic_order": "ferrimagnetic", "kind_of_order_is_decided_in_this_method": false}, "notes_on_the_results": {"notes": ["The free electrons' plasma energy is 1.60 eV (1.7 along c, 1.7 along b and 1.5 along a). The plasmon is given for light polarised in the direction in which the crystal conducts best. With the transitions between bands, the lowest plasmon lies at 1.34 eV, where that polarisation's ε₁ rises through zero and ε₂, with the free electrons' part, is 1.2.", "Up to 8 eV, the mean ε₂ of the transitions between bands has local peaks of 1.5 at 1.8 eV and 5.3 at 4.8 eV. For light polarised in the direction in which the crystal conducts best, the ε₂ of the transitions between bands is already over 1 at 0.3 eV, the lowest energy that is looked at, so no onset is given. But it falls under 1 higher up. Counting only energies below 5 eV, it stays there longest from 1.43 eV, and that stretch ends at 3.71 eV. It is over 1 at the plasmon, so no clear window, in which it would stay under 1, opens there.", "At 633 nm, depending on the polarisation, the reflectance runs from 7 to 11%, a contrast of 4 points.", "Between 0.5 and 5 eV, a small sphere of it in water absorbs with its most prominent peak at 1.14 eV, where its cross-section for each volume is 95 μm² per μm³ and ε is −3.5 + 0.86i for the polarisation that absorbs most. The sphere's plasmon needs ε₁ near −3.5 and a small ε₂.", "From 1.01 eV to 1.24 eV the crystal is hyperbolic: ε₁ is negative for one polarisation and positive for another, and in both larger in size than ε₂. The loss matters least at 1.12 eV, where ε is −4.2 + 1.0i along b and 1.8 + 0.29i along a. Its lower end is set by the positive ε₁, and just beyond it ε is 0.63 + 0.70i along a. Its upper end is set by the negative ε₁, and just beyond it ε is −0.87 + 0.93i along b.", "These are the figures of the magnetic order that is given, and can change much with that order. The plasma energy and colour can be far off if the moments are false. Correlation, which makes the electrons of a narrow f band heavier, is left out, so the real plasma energies are probably lower. Its magnetic order, with its orbitals, has less symmetry than the structure, and so adds to any difference between polarisations. Domains, or warmth, would average that part out. r²SCAN misplaces the f levels of Yb, so the transitions from or to them are unreliable.", "The order of its spins splits polarisations that the structure makes alike, so its contrast between polarisations and any hyperbolic range may owe something to that order, and aren't given as values.", "The remaining notes are on the crystal's structure and ground state.", "The crystal lies 42 meV per atom above another structure of this formula, one built by analogy with a form of Sr₂CaReO₆, in space group P2_1/c.", "The magnetic order is undecided, since the lowest states are too close to rank with confidence.", "A distortion to a lower symmetry strains the crystal by up to 0.2%, which is averaged out in the structure that is given.", "With an open 4f shell on Yb, the crystal may really have a gap: in our tests r²SCAN left none in NaYbS₂, to which HSE06 gave 2.2 eV.", "The ground state leaves out spin–orbit coupling, which is strong on Re, and can change or remove the moments, and with them the order and any gap."]}, "run_times": {"this_property": ["r²SCAN single point with independent-particle optics (10 atoms, 9×9×9 k-mesh, 64 empty bands, spin-polarised): 8.9 min on 16 vCPUs (AMD EPYC)."]}}